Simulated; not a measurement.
{"subject": "Segregation of Pb to the coincidence interface of Cu(111) with N-terminated TiN(111)", "series": ["Guests at the coincidence interface of Cu(111) with N-terminated TiN(111), in which the guest changes", "Pb at the interfaces of Cu (fcc), in which the other material or the faces that meet changes"], "method": "Plane-wave PAW r²SCAN, at a cutoff of 510 eV, with no spin–orbit coupling, zero-point energy or entropy. The periodic cell has 147 sites and one guest for every 0.66 nm² of the interface, 8.8 Å from its images. Its size is fixed, and its second interface, whose atoms are held, is 14.0 Å away across the Cu. The learned potential PET-MAD proposed forms at the interface from 19 starts. r²SCAN relaxed 4 of those forms, mostly the likeliest to be lowest. The perfect crystal, in a cell of 108 sites, was searched likewise. The starts had the guest both on sites and in holes, and an atom that it replaces goes to the perfect crystal. A guest beside a vacancy wasn't tried, and a large one may lie lower there. Nor was it tried on the sites of the TiN or inside that, where it may lie lower. Relaxations ran to 0.015 eV/Å, looser than the program's default, on 6 k-points with a Gaussian smearing of 0.25 eV. Each energy is a single point on 36 k-points, at a smearing of 0.15 eV, with a search for lower electronic states, extrapolated to no smearing. In those the program solves a few k-points and interpolates to the rest, which isn't its default, and the search's trials take a coarser mesh. The other cells' meshes are about as dense. The other methods are such single points on r²SCAN's lowest structures, scaled to their own volume of Cu: PBEsol (480 eV, lengths × 0.9964) and RPBE (480 eV, lengths × 1.0269). Neighbours are an element's atoms up to 1.25 times as far as its nearest. A segregation energy is a form's energy less that of the guest's lowest form in the perfect crystal, so a negative one means that the interface binds it. Whether the guest would dissolve or precipitate isn't tested.", "known_errors": "In our tests on 6 cases at interfaces, twice the area moved the lowest segregation energy by 0.04 eV on average (8% of the mean size, and at most 0.11 eV), and the change in the work of separation by 0.07 eV on average (8% of the mean size, and at most 0.18 eV). Harder searches on other potentials found a form over 0.05 eV lower, in the bulk or at the interface, in none of 20 random cases, and on the faces in 4 of 20. None of those tests had a compound wire or SiO2. ", "lab_check": "Too few measurements could be compared to pass or fail our segregation energies at interfaces. Against the only one, a loosely measured enthalpy at Al's interface with Al₂O₃, r²SCAN bound the guest too weakly, by 57% of the measured size.", "clean_interface": {"method": "r²SCAN", "surface_cells_of_wire_and_partner": [4, 3], "angle_between_their_shortest_lattice_vectors_deg": 30.0, "wire_strain_percent": 0, "partner_principal_strains_percent": [-2.4, -2.4], "wire_thickness_A": 14.0, "partner_thickness_A": 8.9, "wire_atoms_in_a_full_layer": 12, "wire_atoms_added_at_the_interface": 0, "wires_outer_layers": [{"atoms": 12, "spacing_from_the_partners_first_layer_A": 1.69}], "pairs_across_the_interface": {"Cu-N": {"shortest_A": 1.9, "within_2.44_A": {"pairs_per_nm2": 31.6, "mean_A": 2.13}}, "Cu-Ti": {"shortest_A": 2.81, "within_3.5_A": {"pairs_per_nm2": 27.1, "mean_A": 3.06}}}, "work_of_separation_J_m2": 2.07, "work_of_parting_one_layer_within_the_wire_J_m2": 3.47, "found_by": "learned potentials' searches over translations and the number of the wire's atoms, with the lowest forms relaxed in r²SCAN. The orientation and termination were chosen, and the interface was kept sharp."}, "in_the_perfect_crystal": [{"form": "in place of Cu", "r²SCAN": {"site_without_the_guest": {"neighbours": "12 Cu at a mean 2.53 Å", "Voronoi_volume_A3": 11.4}, "guest_to_neighbours_A": {"Cu": [2.65, 2.65, 2.65, 2.65, 2.65, 2.65, 2.65, 2.65, 2.65, 2.65, 2.65, 2.65]}, "guest_Voronoi_volume_A3": 13.2, "largest_move_of_the_host_A": 0.12, "guest_Bader_charge_e": 0.12}}], "at_the_interface": [{"form": "in place of Cu, 2.9 Å from the plane (the roomiest site)", "such_places_per_nm2": 4.52, "r²SCAN": {"site_without_the_guest": {"neighbours": "12 Cu at a mean 2.53 Å", "Voronoi_volume_A3": 11.5}, "guest_to_neighbours_A": {"Cu": [2.63, 2.63, 2.63, 2.64, 2.64, 2.64, 2.66, 2.66, 2.66, 2.68, 2.68, 2.68]}, "guest_Voronoi_volume_A3": 13.2, "largest_move_of_the_host_A": 0.14, "guest_Bader_charge_e": 0.13, "segregation_energy_eV": 0.12}}, {"form": "in place of Cu, 2.9 Å from the plane", "such_places_per_nm2": 13.55, "r²SCAN": {"site_without_the_guest": {"neighbours": "12 Cu at a mean 2.52 Å", "Voronoi_volume_A3": 11.4}, "guest_to_neighbours_A": {"Cu": [2.57, 2.61, 2.61, 2.63, 2.64, 2.64, 2.65, 2.66, 2.66, 2.66, 2.69, 2.69]}, "guest_Voronoi_volume_A3": 13.0, "largest_move_of_the_host_A": 0.15, "guest_Bader_charge_e": 0.14, "segregation_energy_eV": 0.18}}, {"form": "in place of Cu, 1.0 Å from the plane (the tightest site)", "such_places_per_nm2": 4.52, "r²SCAN": {"site_without_the_guest": {"neighbours": "1 N at a mean 1.90 Å and 9 Cu at a mean 2.50 Å", "Voronoi_volume_A3": 10.6}, "guest_to_neighbours_A": {"N": [2.17], "Cu": [2.56, 2.56, 2.56, 2.62, 2.62, 2.62, 2.65, 2.66, 2.66]}, "guest_Voronoi_volume_A3": 12.5, "largest_move_of_the_host_A": 0.24, "guest_Bader_charge_e": 0.43, "segregation_energy_eV": 0.68}}, {"form": "in place of Cu, 0.8 Å from the plane", "such_places_per_nm2": 13.55, "r²SCAN": {"site_without_the_guest": {"neighbours": "2 N at a mean 2.17 Å, 9 Cu at a mean 2.53 Å and 3 Ti at a mean 3.28 Å", "Voronoi_volume_A3": 10.9}, "guest_to_neighbours_A": {"N": [2.41, 2.43], "Cu": [2.58, 2.6, 2.61, 2.62, 2.62, 2.65, 2.65, 2.66, 2.66], "Ti": [3.13, 3.71, 3.71]}, "guest_Voronoi_volume_A3": 12.7, "largest_move_of_the_host_A": 0.25, "guest_Bader_charge_e": 0.59, "segregation_energy_eV": 0.69}}], "lowest_form": {"segregation_energy_eV": {"r²SCAN": 0.12, "PBEsol": 0.05, "RPBE": 0.0}, "agreement": "In r²SCAN the guest prefers the bulk. In PBEsol and RPBE the value is within 0.05 eV of zero. They span 0.12 eV, or 100% of the largest."}, "cohesion": {"method": "The cell is parted between its two materials by 13 Å of vacuum, with a dipole correction, and relaxed. The change in the work of separation is the guest's energy on the faces less that in its lowest form at the interface (Rice and Wang's measure), so a positive one strengthens it and a negative one embrittles it. This is ideal brittle parting, with no plasticity, and it matters only as far as the guest gathers there. r²SCAN relaxed 5 of the potential's forms on the faces. The two materials stay joined at the cell's second interface.", "lab_check": "This sort missed its lab check, of the sign of a guest's effect on adhesion. With the guest in the lowest form that counted on either face, r²SCAN (in some cases r²SCAN+rVV10) had the right sign in 12 of 13 cases where it lowers a measured adhesion, and in 6 of 11 where it raises one (3 of 11 before we found values on oxides' faces unsound, and stopped counting them). With the guest kept on the wire's face those were 9 of 13 and 9 of 11. Most of the measurements are loose, and a bare face can be far more reactive than a real one.", "with_the_guest_on_the_face_of_the_wire": {"form": "in place of Cu, 1.0 Å beyond the outermost plane of the face of Cu", "r²SCAN": {"site_without_the_guest": {"neighbours": "9 Cu at a mean 2.52 Å"}, "guest_off_that_site_A": 0.97, "guest_to_neighbours_A": {"Cu": [2.74, 2.74, 2.74, 2.74, 2.74, 2.74, 3.31, 3.31, 3.31]}, "largest_move_of_the_host_A": 0.05, "guest_Bader_charge_e": 0.2, "change_in_work_function_eV": -0.31, "segregation_energy_eV": -2.37}, "change_in_work_of_separation_eV_per_guest": {"r²SCAN": -2.5, "PBEsol": -2.32, "RPBE": -2.02}, "at_this_coverage": {"r²SCAN": {"J_m2": -0.6, "percent_of_the_clean_work": -29.1}}, "agreement": "The methods agree on the sign. In r²SCAN, PBEsol and RPBE it lowers the work of this parting, which isn't the easiest. They span 0.48 eV, or 19% of the largest."}, "with_the_guest_on_the_face_of_the_other_material": {"form": "added, 1.7 Å beyond the outermost plane of the face of TiN", "r²SCAN": {"guest_to_neighbours_A": {"N": [2.34, 2.34, 2.34], "Ti": [3.15, 3.15, 3.15]}, "largest_move_of_the_host_A": 0.13, "guest_Bader_charge_e": 1.26, "change_in_work_function_eV": -2.81, "segregation_energy_eV": -3.61}, "change_in_work_of_separation_eV_per_guest": {"r²SCAN": -3.73, "RPBE": -2.96}, "at_this_coverage": {"r²SCAN": {"J_m2": -0.9, "percent_of_the_clean_work": -43.5}}}}, "structure": {"about": "The lowest form at the interface, relaxed in r²SCAN, in Å, from the guest outwards. The interface is normal to z.", "cell": [[7.585, 4.379, 0.0], [-7.585, 4.379, 0.0], [0.0, 0.0, 22.909]], "atoms": "Pb 0.00 0.00 0.00; Cu -1.33 -2.27 -0.06; Cu 2.63 -0.01 -0.06; Cu -1.30 2.28 -0.06; Cu -2.64 -0.02 -0.05; Cu 1.33 -2.27 -0.05; Cu 1.30 2.29 -0.05; Cu 1.31 -0.78 2.18; Cu 0.02 1.52 2.18; Cu -1.33 -0.74 2.18; Cu 0.00 -1.52 -2.21; Cu -1.31 0.76 -2.21; Cu 1.31 0.76 -2.21; Cu 2.52 1.46 1.91; Cu 0.00 -2.92 1.91; Cu -2.52 1.46 1.91; Cu -2.53 -1.46 -2.14; Cu 2.53 -1.46 -2.14; Cu 0.00 2.92 -2.14; N 0.00 0.00 3.69; Cu 3.80 2.18 -0.06; Cu 3.80 -0.72 2.05; Cu 3.80 -2.18 -0.06; Cu -3.83 -0.76 2.05; Cu -3.81 0.74 -2.13; Cu 3.81 0.74 -2.13; Cu -1.26 -0.73 -4.21; Cu 1.27 -0.73 -4.22; Cu 0.00 1.46 -4.22; N -2.54 -1.46 3.68; N 0.01 2.93 3.68; N 2.54 -1.47 3.68; N -2.52 1.46 3.81; N 0.00 -2.91 3.81; N 2.52 1.46 3.81; Cu -5.06 0.00 -0.01; Cu 5.06 0.00 -0.01; Ti -1.68 0.00 4.78; Ti 0.84 -1.46 4.78; Ti 0.84 1.46 4.78; Cu 0.00 -2.94 -4.22; Cu -2.55 1.47 -4.21; Cu 2.55 1.47 -4.21; Cu -5.02 1.44 2.05; Cu 5.06 1.44 2.05; Cu -5.04 -1.45 -2.13; Cu 5.04 -1.45 -2.13; Cu -3.78 -0.72 -4.19; Cu -2.52 -2.92 -4.19; Cu 2.52 -2.92 -4.19; Cu -1.27 3.64 -4.19; Cu 3.79 -0.72 -4.19; Cu 1.27 3.64 -4.19; Ti -1.69 -2.92 4.75; Ti -1.68 2.93 4.75; Ti 3.38 0.00 4.75; N -5.05 0.00 3.67; Cu 0.00 0.00 -6.25; N 5.06 0.00 3.67; N -0.84 -1.46 6.08; N -0.84 1.46 6.08; N 1.69 0.00 6.08; Ti -4.21 -1.45 4.75; Ti -4.22 1.46 4.75; Cu 6.30 -0.73 2.05; Cu -6.33 -0.69 2.05; Cu -6.32 0.71 -2.13; Cu 6.32 0.71 -2.13; Cu -1.26 -2.19 -6.26; Cu 2.53 0.00 -6.26; Cu -1.26 2.19 -6.26; Cu -2.53 0.00 -6.26; Cu 1.27 -2.19 -6.26; Cu 1.27 2.19 -6.26; N -3.37 0.00 6.08; N 1.69 -2.92 6.08; N 1.69 2.92 6.08; Ti 0.00 0.00 7.31; N 4.21 -1.46 6.07; N 4.22 1.46 6.07; Cu 7.58 0.00 -0.06; Cu -3.78 -2.18 -6.25; Cu 0.00 4.37 -6.25; Cu 3.78 -2.18 -6.25; Ti -2.52 -1.46 7.30; Ti -2.53 1.46 7.30; Ti 0.00 -2.92 7.30; Ti 0.00 2.92 7.30; Ti 2.53 -1.46 7.30; Ti 2.53 1.46 7.30; Cu -5.06 0.00 -6.23; Cu 5.06 0.00 -6.23; Ti -6.74 0.00 4.75; Cu 0.01 -1.45 -8.30; Cu -1.26 0.72 -8.30; Cu 1.25 0.73 -8.30; N 0.84 1.46 8.53; N -1.68 0.00 8.53; N 0.85 -1.46 8.53; Cu 2.53 -1.46 -8.34; Cu 0.00 2.92 -8.34; Cu -2.53 -1.46 -8.34; Ti -5.06 0.00 7.30; Ti 5.06 0.00 7.30; N 6.74 0.00 6.07; Cu 3.80 0.72 -8.29; Cu -3.81 0.73 -8.29; N -1.69 -2.92 8.53; N -1.68 2.92 8.53; N 3.37 0.00 8.53; N -4.21 -1.46 8.52; N -4.22 1.46 8.52; Cu -5.05 -1.45 -8.29; Cu 5.06 -1.45 -8.29; Ti -0.85 -1.45 9.84; Ti -0.84 1.46 9.84; Ti 1.68 -0.01 9.84; Ti -3.37 0.00 9.84; Ti 1.69 -2.92 9.84; Ti 1.68 2.93 9.84; Cu 6.31 0.73 -8.29; Cu -6.32 0.72 -8.29; Cu 1.28 -0.71 -10.38; Cu -1.25 -0.75 -10.38; Cu -0.02 1.46 -10.38; Cu 0.00 -2.92 -10.23; Cu -2.53 1.46 -10.23; Cu 2.53 1.46 -10.23; Ti 4.21 -1.45 9.84; Ti 4.22 1.46 9.84; N -6.74 0.00 8.53; N 0.00 0.00 10.93; Cu -3.78 -0.71 -10.38; Cu 1.27 3.63 -10.38; Cu 2.50 -2.92 -10.38; Cu 3.80 -0.75 -10.38; N 0.00 -2.92 10.79; N -2.53 1.46 10.79; N 2.53 1.46 10.79; N -2.53 -1.46 10.92; N 2.53 -1.46 10.92; N 0.00 2.92 10.92; Cu 5.03 1.46 -10.38; Ti 6.74 0.00 9.84; N -5.06 0.00 10.93; N 5.06 0.00 10.93; Cu 6.33 -0.71 -10.38"}, "run_times": ["relaxations with the learned potential PET-MAD, which propose the guest's sites, 3 runs (108 to 147 atoms): 138 to 792 s each on 16 vCPUs (AMD EPYC).", "r²SCAN relaxation, 10 runs (108 to 147 atoms): 95 to 1,858 s each on 8 vCPUs (AMD EPYC, Intel Xeon).", "r²SCAN single point, with a search for lower electronic states, in the DFT code (108 atoms): 36 s on one H200.", "r²SCAN single point, with a search for lower electronic states, in the DFT code (108 atoms): 510 s on 16 vCPUs (AMD EPYC).", "PBEsol stresses of the perfect crystal, for its lattice, in the DFT code (1 atoms): 4 s on 16 vCPUs (AMD EPYC).", "PBEsol single point, with a search for lower electronic states, in the DFT code (108 atoms): 367 s on 16 vCPUs (Intel Xeon 6975P-C).", "PBEsol single point, with a search for lower electronic states, in the DFT code, 2 runs (108 to 147 atoms): 22 to 31 s each on one H200.", "RPBE stresses of the perfect crystal, for its lattice, in the DFT code (1 atoms): 5 s on 16 vCPUs (AMD EPYC).", "RPBE single point, with a search for lower electronic states, in the DFT code (108 atoms): 385 s on 16 vCPUs (Intel Xeon 6975P-C).", "RPBE single point, with a search for lower electronic states, in the DFT code, 5 runs (108 to 148 atoms): 30 to 64 s each on one H100.", "r²SCAN single point, with a search for lower electronic states, in the DFT code, 9 runs (147 to 148 atoms): 46 to 89 s each on one H100.", "PBEsol single point, with a search for lower electronic states, in the DFT code, 5 runs (147 to 148 atoms): 32 to 55 s each on one H100.", "RPBE single point, with a search for lower electronic states, in the DFT code, 2 runs (147 atoms): 29 to 37 s each on one H200.", "r²SCAN relaxation, 3 runs (147 to 148 atoms): 19 to 27 s each on one H100.", "r²SCAN relaxation, 4 runs (147 to 148 atoms): 365 to 878 s each on 16 vCPUs (AMD EPYC 9755, Intel Xeon 6975P-C)."]}